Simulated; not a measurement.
{"formula": "Ba3NiGe2O8", "space_group": "P-3m1", "property": "band gap", "method": {"name": "HSE06, without phonons or spin–orbit coupling", "program": "dft", "known_error": "In our tests on 44 magnetic insulators of 3d metals, HSE06 missed the measured gap, mostly an edge of absorption, by 0.7 eV on average, and was usually too wide."}, "notes": ["Whether the gap is direct is judged in the zone of the magnetic cell, which is twice as large as the crystal's primitive cell and folds its bands.", "Excitations within a partly filled d shell can absorb light far below this gap.", "The remaining notes are on the crystal's structure and ground state.", "r²SCAN+U can choose the wrong magnetic order, or give one to a crystal that really has none."], "values": {"band_gap_eV": 5.18, "gap_type": "indirect, but nearly direct", "least_direct_gap_eV": 5.21, "sizes_of_the_largest_moments_within_atomic_spheres_μB": {"Ni": 1.76}}, "structure": {"cell": {"a": 5.706, "c": 7.383}, "sites": [["Ba", "1a", 0, 0, 0], ["Ba", "2d", "1/3", "2/3", 0.3414], ["Ni", "1b", 0, 0, 0.5], ["Ge", "2d", "1/3", "2/3", 0.7726], ["O", "2d", "1/3", "2/3", 0.0049], ["O", "6i", 0.1679, 0.8321, 0.6794]], "relaxed_in": "r²SCAN+U (U = 2.4 eV on Ni)", "starting_structure": "a calculated one from the Alexandria database"}, "ground_state": {"method": "r²SCAN+U", "program": "dft", "energy_above_hull_meV_per_atom": 31, "band_gap_eV": 3.98, "magnetic_order": "antiferromagnetic"}, "run_times": {"this_property": ["HSE06 single point with band energies, 2 runs (28 atoms, 18 k-points, spin-polarised): 47 s (bands at 1 k-point) and 94 s (bands at 10 k-points) on 16 vCPUs (AMD EPYC)."]}}